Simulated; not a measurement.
{"formula": "ZnS", "space_group": "P3m1", "property": "band gap under pressure", "method": {"name": "r²SCAN, from cells of slightly less and more volume with the shape and atoms relaxed, at 0 K", "program": "dft", "known_error": "In our tests of r²SCAN on nine mostly stiff crystals without moments, the gap's dE/d ln V was on average 1.0 eV from the measured one and its dE/dP 7 meV per GPa, though a soft crystal's error per GPa can be many times that."}, "notes": ["The remaining notes are on the crystal's structure and ground state.", "The gap in r²SCAN is typically 20 to 30% too narrow, by our tests."], "values": {"gap_slope_with_pressure_meV_per_GPa": 58.6, "gap_slope_with_log_volume_eV": -4.6, "least_direct_gap_slope_with_log_volume_eV": -4.6, "hydrostatic_bulk_modulus_GPa": 78.5}, "measured": ["Measured on ZnS (F-43m): bulk modulus 77.1 GPa.", "Measured on ZnS (cubic, F-43m): bulk modulus 78 GPa (293 K, polycrystal average from single-crystal data).", "Measured on ZnS (sphalerite, F-43m): bulk modulus 77.1 GPa (298 K, adiabatic).", "Measured on ZnS (phase not stated): pressure slope of the gap 64 meV/GPa.", "Measured on ZnS (phase not stated): pressure slope of the gap 57 meV/GPa (direct gap).", "Measured on ZnS (phase not stated): pressure slope of the gap 57 meV/GPa."], "structure": {"cell": {"a": 3.81, "c": 49.821}, "sites": [["Zn", "1a", 0, 0, 0], ["Zn", "1a", 0, 0, 0.1251], ["Zn", "1a", 0, 0, 0.3125], ["Zn", "1a", 0, 0, 0.4376], ["Zn", "1a", 0, 0, 0.6875], ["Zn", "1a", 0, 0, 0.8127], ["Zn", "1b", "1/3", "2/3", 0.0625], ["Zn", "1b", "1/3", "2/3", 0.25], ["Zn", "1b", "1/3", "2/3", 0.5], ["Zn", "1b", "1/3", "2/3", 0.6251], ["Zn", "1b", "1/3", "2/3", 0.8751], ["Zn", "1c", "2/3", "1/3", 0.1876], ["Zn", "1c", "2/3", "1/3", 0.375], ["Zn", "1c", "2/3", "1/3", 0.5625], ["Zn", "1c", "2/3", "1/3", 0.7501], ["Zn", "1c", "2/3", "1/3", 0.9375], ["S", "1a", 0, 0, 0.0468], ["S", "1a", 0, 0, 0.1719], ["S", "1a", 0, 0, 0.3593], ["S", "1a", 0, 0, 0.4844], ["S", "1a", 0, 0, 0.7344], ["S", "1a", 0, 0, 0.8595], ["S", "1b", "1/3", "2/3", 0.1095], ["S", "1b", "1/3", "2/3", 0.2968], ["S", "1b", "1/3", "2/3", 0.5468], ["S", "1b", "1/3", "2/3", 0.6719], ["S", "1b", "1/3", "2/3", 0.9219], ["S", "1c", "2/3", "1/3", 0.2344], ["S", "1c", "2/3", "1/3", 0.4219], ["S", "1c", "2/3", "1/3", 0.6095], ["S", "1c", "2/3", "1/3", 0.797], ["S", "1c", "2/3", "1/3", 0.9844]], "relaxed_in": "r²SCAN", "starting_structure": "a calculated one from the Materials Project"}, "ground_state": {"method": "r²SCAN", "program": "dft", "energy_above_hull_meV_per_atom": 0, "band_gap_eV": 2.72, "magnetic_order": "none"}, "notes_on_the_results": {"notes": ["With 2% less and more volume (steps of 0.02 in ln V), and the shape and atoms relaxed, the pressure changes by +1.64 and −1.50 GPa, which is a bulk modulus of 78.5 GPa. Each 1% of volume changes a by 0.34% and c by 0.32%.", "The r²SCAN gap changes by +93 meV when squeezed and by −92 meV when stretched, so dE/d ln V is −4.60 eV and dE/dP is 58.6 meV per GPa.", "The gap stays direct, so the least direct gap has nearly the same slope."]}, "run_times": {"this_property": ["r²SCAN relaxation in a fixed cell, 5 runs (32 atoms, 100 k-points): from 16 s (1 step) to 35 s (4 steps) on 16 vCPUs (AMD EPYC), summing to 2.1 min.", "r²SCAN single point with band energies, 3 runs (32 atoms, 36 k-points, bands at 19 k-points): 15 to 20 s each on 16 vCPUs (AMD EPYC), summing to 53 s.", "Together these used 47 vCPU-minutes."]}}